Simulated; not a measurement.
{"formula": "La4Te7", "space_group": "P-42m", "property": "relaxed structure and formation energy", "method": {"name": "r²SCAN+rVV10", "program": "dft"}, "notes": ["A learned potential took the relaxation's first steps, and DFT finished it. No distortion of lower symmetry was looked for, except any that an order of spins or orbitals brings, so the crystal may be unstable against one.", "The values with spin–orbit coupling rest on a further run, with no atom moved. All the others leave it out.", "The hull is built from a list of measured and predicted phases of these elements, in the same method. Most of those were relaxed by a learned potential and then loosely by DFT, which in a few left the potential's cell as it was.", "The states at the Fermi level are averaged over about 0.1 eV.", "A label such as Te1 counts that element's sites, in the structure's order.", "The formation energy is relative to double hcp La and trigonal Te.", "Our list of phases has no other structure of this formula, so none was compared."], "values": {"formation_energy_eV_per_atom": -1.736, "energy_above_hull_meV_per_atom": 19, "cohesive_energy_eV_per_atom": 4.87, "band_gap_eV": 0.0, "states_at_fermi_level_per_eV_per_atom": 0.14, "unenhanced_sommerfeld_coefficient_mJ_per_K2_per_mol_of_atoms": 0.34, "density_g_per_cm3": 6.52, "volume_Å3_per_atom": 33.56, "magnetic_order": "none", "formation_energy_with_spin_orbit_eV_per_atom": -1.732, "band_gap_with_spin_orbit_eV": 0.0, "states_at_fermi_level_with_spin_orbit_per_eV_per_atom": 0.15, "dimensions_of_bonding": 3, "is_polar": false, "nearest_neighbours_Å": {"Te–Te": 3.17, "La–Te": 3.28}, "neighbours": {"La": "8 Te at 3.28 to 3.36 Å", "Te1": "4 Te at 3.17 Å and 4 La at 3.34 Å", "Te2": "2 Te at 3.17 Å and 4 La at 3.36 Å", "Te3": "5 La (2 at 3.28, 2 at 3.29 and 1 at 3.33 Å)"}, "lowest_mixture_of_other_formulas": [{"formula": "La6Te11", "space_group": "C222", "share_of_atoms": 0.773, "formation_energy_eV_per_atom": -1.717, "structure_is_from": "our own calculations"}, {"formula": "La2Te3", "space_group": "Pnma", "share_of_atoms": 0.227, "formation_energy_eV_per_atom": -1.885, "structure_is_by_analogy": true}], "energy_above_that_mixture_meV_per_atom": 19}, "structure": {"cell": {"a": 6.343, "c": 9.176}, "sites": [["La", "4n", 0.2469, 0.2469, 0.272], ["Te", "1a", 0, 0, 0], ["Te", "2e", 0.5, 0, 0], ["Te", "4n", 0.2532, 0.2532, 0.6348]], "relaxed_in": "r²SCAN+rVV10", "before_relaxation": {"source": "a calculated one, made by putting other elements into a structure from the Materials Project or the Crystallography Open Database and relaxing it with the learned potential PET-OMat", "space_group": "P-42m", "cell": {"a": 6.392, "c": 9.166}, "sites": [["La", "4n", 0.246, 0.246, 0.2711], ["Te", "1a", 0, 0, 0], ["Te", "2e", 0.5, 0, 0], ["Te", "4n", 0.2532, 0.2532, 0.6359]]}}, "notes_on_the_results": {"notes": ["Through its 8 Te, La shares faces with 3 La, edges with 7 La, and corners with 6 La.", "No lower state came from starting with parallel or opposed spins."], "on_the_method": {"known_error": "On compounds with a large volume per atom in our tests, it missed measured formation enthalpies by 0.06 eV per atom and volumes by 1.7% on average. Its competing phases and elements may have used any of our builds. Put on one zero, their energies agreed within 0.13 meV per atom in nine of ten, but about one magnetic run in fifty ended in another state."}}, "run_times": {"relaxation_and_ground_state": ["The learned potential PET-MAD, first guess at the structure, which DFT may not use (11 atoms): 9 s on 4 vCPUs (AMD EPYC).", "r²SCAN+rVV10 single point, 11 runs: from 10 s (11 atoms, 96 k-points, light settings) to 70 s (11 atoms, 256 k-points) on 4 vCPUs, summing to 6.2 min.", "r²SCAN+rVV10 relaxation (11 atoms, 96 k-points, 6 steps): 29 s on 4 vCPUs (Intel Xeon 6975P-C).", "r²SCAN+rVV10 single point with band energies (11 atoms, 108 k-points, bands at 72 k-points): 2.7 min on 4 vCPUs (AMD EPYC 7R43).", "r²SCAN+rVV10 single point with density of states (11 atoms, 64 k-points, 512-point k-mesh for the density of states): 2.4 min on 4 vCPUs (AMD EPYC 7571).", "r²SCAN+rVV10+SOC single point with density of states (11 atoms, 64 k-points, 512-point k-mesh for the density of states): 3.1 min on 4 vCPUs (Intel Xeon 6975P-C).", "Together these used 60 vCPU-minutes."]}}